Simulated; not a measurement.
{"formula": "Ta2Nb5Sn", "space_group": "I4/mmm", "property": "optical response and colour of a metal", "method": {"name": "r²SCAN", "program": "dft", "known_error": "In our tests on 21 metals, its reflectance near 633 nm missed the measured one by 4 percentage points in the median, but by 19 to 28 in copper, TiN and AuAl₂, and in an earlier test by 38 in VN."}, "notes": ["The spectrum is that of independent particles, without local fields or spin–orbit coupling. The free electrons' damping isn't calculated, but taken as 0.1 eV. The transitions between bands are smeared by 0.1 eV, and their lifetimes, which would smooth peaks and dips, are left out.", "A reflectance is a flat surface's at normal incidence, and the colour is that of its mirror reflection in daylight. They and ε are means over polarisations. The film is free-standing and has that mean ε, and the sunlight is AM1.5G. The sphere is far smaller than the wavelength, and a value for a range is a mean over photon energy. The dip is the lowest clear local minimum from 390 to 750 nm, and its place is only rough.", "The lowest plasmon is taken as the first energy at which ε₁ rises through zero with an ε₂ under 2, or under 5 if that zero is sharp. The strongest peak of energy loss can lie far higher. Over 8 eV ε₁ often grazes zero, so the plasmon can be many eV wide, and another zero could have counted. Its energy hasn't been tested against measurement."], "values": {"unscreened_plasma_energy_of_free_electrons_eV": 4.15, "least_unscreened_plasma_energy_over_polarisations_eV": 3.6, "polarisation_of_plasmon_and_onset": "across c", "lowest_plasmon_eV": 20.14, "interband_onset_eV": null, "reflectance_percent": {"450 nm": 50, "550 nm": 53, "633 nm": 63, "650 nm": 64}, "permittivity_at_633_nm": {"ε1": -8.2, "ε2": 20}, "dip_in_reflectance": {"wavelength_nm": 400, "reflectance_percent": 47}, "interband_ε2": {"0.5 eV": 76, "0.75 eV": 56, "1 eV": 51, "1.25 eV": 48, "1.5 eV": 40, "2 eV": 19, "3 eV": 16, "5 eV": 15}, "plasmonic_quality_−ε1/ε2_at_633_nm": 0.41, "colour_CIELAB": {"L*": 79, "a*": 5, "b*": 5, "C*": 7}, "sunlight_absorbed_by_an_opaque_piece_percent": 37, "daylight_through_a_10_nm_film_percent": 25, "width_of_hyperbolic_range_eV": 0.0, "absorption_of_a_small_sphere_in_water_um2_per_um3": {"400 to 700 nm": 14, "700 to 1350 nm": 3.4}, "mean_interband_ε2_from_800_to_2500_nm": 52}, "structure": {"cell": {"a": 4.69, "c": 13.462}, "sites": [["Ta", "4e", 0, 0, 0.247], ["Nb", "2a", 0, 0, 0], ["Nb", "8g", 0, 0.5, 0.131], ["Sn", "2b", 0, 0, 0.5]], "relaxed_in": "r²SCAN", "starting_structure": "a calculated one from the Alexandria database"}, "ground_state": {"method": "r²SCAN", "program": "dft", "energy_above_hull_meV_per_atom": 89, "magnetic_order": "none"}, "notes_on_the_results": {"notes": ["The free electrons' plasma energy is 4.15 eV (4.4 across c and 3.6 along c). The plasmon is given for light polarised across c, where the crystal conducts best. That polarisation's ε₁ first rises through zero at 2.20 eV, but with an ε₂ of 18 that is too damped to count as a plasmon. The lowest zero that is sharp, or has little loss, is the plasmon at 20.14 eV.", "For light polarised across c, the ε₂ of the transitions between bands is already over 1 at 0.3 eV, the lowest energy that is looked at, so no onset is given. A clear window, in which it stays under 1 just above the plasmon, is looked for only where the plasmon lies under 5 eV.", "At 633 nm, depending on the polarisation, it reflects 61% across c and 67% along c, a contrast of 6 points.", "The absorption of a small sphere of it in water has no strong, clear peak between 0.5 and 5 eV, but rises to 34 μm² per μm³ by 5 eV. The sphere's plasmon needs ε₁ near −3.5 and a small ε₂.", "From 2.21 eV to 2.72 eV, ε₁ is negative for one polarisation and positive for another, and that is the widest of several such stretches. But to count as hyperbolic it has to be larger in size than ε₂ in both, and no such range is 0.05 eV wide. Within that stretch it comes nearest at 2.43 eV, where ε is 1.5 + 18i across c and −1.2 + 14i along c."]}, "run_times": {"this_property": ["r²SCAN single point with independent-particle optics (8 atoms, 400 k-points, 200-point k-mesh for the optics, 133 bands, k·p interpolation between the k-points): 49 s on 4 vCPUs (AMD EPYC)."]}}